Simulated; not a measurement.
{"formula": "Ir3Si5", "space_group": "P2_1/c", "property": "point defect", "of": {"defect": "Ir vacancy", "site": ["Ir", "4e", 0.0491, 0.2475, 0.2557]}, "method": {"name": "r²SCAN supercell at one k-point, searched from several starting structures in PBEsol, corrected for its size, and set against HSE06's band edges", "program": "VASP 6.6.1, with our DFT code for the band edges and the permittivity, and pydefect 0.10.1 for the correction", "known_error": "This sort of defect wasn't checked systematically, but donors' levels deeper than 0.1 eV were 0.4 eV from measured ones on average, and anion vacancies' 0.6 eV; formation energies were 0.5 eV off for Schottky and Frenkel pairs, nearly all in halides, and a like calculation of neutral oxygen vacancies was 0.8 eV off."}, "notes": ["Only the nearest neighbours are listed, so longer bonds may be left out.", "The remaining notes are on the crystal's structure and ground state.", "In an intermetallic compound, boride, carbide or silicide of a transition metal, the gap in r²SCAN can be too wide as well as too narrow."], "structure": {"cell": {"a": 6.427, "b": 14.223, "c": 11.563, "beta": 116.51}, "sites": [["Ir", "4e", 0.0491, 0.2475, 0.2557], ["Ir", "4e", 0.0801, 0.5432, 0.2725], ["Ir", "4e", 0.2332, 0.6642, 0.9941], ["Ir", "4e", 0.236, 0.6662, 0.6329], ["Ir", "4e", 0.4283, 0.0983, 0.1111], ["Ir", "4e", 0.4324, 0.0933, 0.6033], ["Si", "4e", 0.0482, 0.1495, 0.0912], ["Si", "4e", 0.0732, 0.1573, 0.4316], ["Si", "4e", 0.1339, 0.1094, 0.6716], ["Si", "4e", 0.1387, 0.1133, 0.8912], ["Si", "4e", 0.2569, 0.5105, 0.924], ["Si", "4e", 0.2587, 0.5123, 0.7052], ["Si", "4e", 0.328, 0.5566, 0.165], ["Si", "4e", 0.3507, 0.5627, 0.5086], ["Si", "4e", 0.3827, 0.7482, 0.8562], ["Si", "4e", 0.4473, 0.2197, 0.3066]], "relaxed_in": "r²SCAN", "starting_structure": "a calculated one from the Materials Project"}, "values": {"host_band_gap_eV": 1.5, "stable_charges": [0, -1, -3], "further_charges_may_be_stable": true, "transition_levels": [{"charges": "0/-1", "above_valence_band_eV": 0.01, "below_conduction_band_eV": 1.49, "kind": "shallow acceptor"}, {"charges": "-1/-3", "above_valence_band_eV": 1.2, "below_conduction_band_eV": 0.3}], "formation_energy_with_fermi_level_at_valence_band_top_eV": {"0": 2.68, "-1": 2.69, "-2": 4.09, "-3": 5.1}, "formation_energy_with_fermi_level_in_mid_gap_eV": 1.95, "growth_for_these_energies": {"favours_the_defect": "most", "chemical_potentials_from_elements_at_0_K_eV": {"Ir": -1.78}, "in_equilibrium_with": ["elemental Si"]}, "opposite_growth": {"chemical_potentials_from_elements_at_0_K_eV": {"Ir": -1.14}, "in_equilibrium_with": ["solid Ir₃Si₄ from the Materials Project"], "adds_to_formation_energy_eV": 0.63}, "capture_of_a_carrier": {"charge_before": -3, "captures": "hole", "zero_phonon_line_eV": 1.0, "relaxation_energy_eV": 0.14, "mean_phonon_energy_meV": 31, "huang_rhys_factor": 4.6, "classical_barrier_to_nonradiative_capture_eV": 1.29, "emission_peak_if_radiative_eV": 0.86, "emission_width_at_300_K_eV": 0.21}}, "ground_state": {"method": "r²SCAN", "program": "our DFT code", "energy_above_hull_meV_per_atom": 0, "magnetic_order": "none"}, "notes_on_the_results": {"notes": ["Charges from +3 to −3 were calculated, in a supercell of 128 atoms whose images lie 11.6 Å apart. There, at one mean-value k-point, away from Γ, VASP relaxed 19 defect structures with PBEsol, and then, with r²SCAN, the best at each charge that the defect held. A relaxation stops, often at its first step in the second functional, once it is predicted to gain under 4 meV more in the first or 8 meV in the second, and that gain is counted. One that runs out of steps may have up to 50 meV left. The size correction (after Kumagai and Oba) uses a static permittivity of 29 to 33 by axis. Of three sites it is on the one that is lowest at a charge of +1, by 0.89 and 1.07 eV in PBEsol. Its other charges were started only there, and on another site its levels may differ. Of the six sites that Ir has, only three were calculated.", "Aligned by the mean electrostatic potential, HSE06's valence-band top lies 0.29 eV below r²SCAN's, and its conduction-band bottom 0.11 eV above r²SCAN's, whose gap is 1.10 eV with the supercell's settings. These values leave out spin–orbit coupling, which narrows the ground state's gap by 0.06 eV. Unless it is said below, a deep level stays put while those edges move, so its depth changes by that edge's shift.", "The level (0/−1) is shallow: no deeper state of its hole was found by a search that began in PBEsol, and a hydrogen-like model with a calculated band mass of 0.96 free-electron masses binds it by roughly 0.013 eV. The level (−1/−3) takes more than one electron at once (negative U), and there the charge −2 lies 0.20 eV higher.", "At a charge of −1, its 6 nearest Si (at first 2.35 to 2.48 Å away) move by up to 0.1 Å outwards and 0.6 Å inwards. At a charge of −3, one Si atom nearby moves 1.0 Å towards the site, and then has 3 Si at 2.37 to 2.67 Å and 2 Ir at 2.45 to 2.54 Å.", "At a charge of −3 the defect can capture a hole from the valence-band top, which frees 1.00 eV. The atoms then move, by 2.6 amu^½ Å in mass-weighted distance, and give 0.14 eV to phonons, so the emission peaks at 0.86 eV. Of that relaxation, 0.03 eV is the correction for the cell's size, mostly for the ions' polarisation beyond it. The motion and its forces are only those within the cell. By the forces that set off that motion, the phonons' mean energy is 31 meV, and so the Huang–Rhys factor is 4.6. That makes the band 0.16 eV wide at half its height in the cold, and 0.21 eV at 300 K. The two states' parabolas cross 1.3 eV up, which is the classical barrier to capture without light. Any error in HSE06's gap passes into these energies. This capture is at the level (−2/−3), 1.00 eV above the valence-band top and 0.49 eV below the conduction-band bottom. That isn't among the levels above, since the state at a charge of −2 misses being stable by 0.20 eV where it comes nearest. In that state, with one unpaired electron and 43% of the atoms' spin on four Ir and two Si, its 6 nearest Si (at first 2.35 to 2.48 Å away) move by up to 0.6 Å inwards. Stiff modes rule the phonons' mean energy, so the Huang–Rhys factor is a lower bound. In our tests in GaN, this method's emission peaks were 0.15 to 0.9 eV too low.", "This method can miss carriers that trap themselves on low-spin Co in its oxides, so it may miss one on Ir here, and a shallow level may in truth be deep. That near the conduction-band bottom, and at so high a charge, (−1/−3) may not lie in the gap at all, given the error of the correction for the cell's size.", "These further numbers aren't settled. A state at a charge of +1 isn't counted, since a carrier is too loosely held for this method to be trusted on its energy. If it is counted, then by r²SCAN's own states, at +1, −1, −2 and −3, (+1/−1) lies 0.05 eV above the valence-band top. A carrier in a wide orbital is counted from its band edge there, and moves with it from r²SCAN to HSE06. The energy of so spread a hole depends on the cell. At its one k-point, the perfect crystal's highest filled level lies 0.09 eV below the valence-band top."]}, "run_times": {"this_property": ["Our DFT code, r²SCAN single point (64 atoms, 12 k-points): 14 s on 16 vCPUs (AMD EPYC).", "Our DFT code, HSE06 single point with band energies (64 atoms, 6 k-points, bands at 3 k-points): 5.0 min on 32 vCPUs (AMD EPYC).", "Our DFT code, r²SCAN single point with band energies (64 atoms, 24 k-points, bands at 4 k-points): 25 s on 16 vCPUs (AMD EPYC).", "Our DFT code, r²SCAN DFPT Γ-point phonons, permittivity and Born charges with their ground state (64 atoms, 36 k-points, further k-points of its own for the field's response): 37 min on 16 vCPUs (AMD EPYC).", "pydefect, finite-size charge corrections, 22 runs: 2 to 3 s each on 4 vCPUs (AMD EPYC), summing to 53 s.", "Its runs, timed or not, include those on the perfect crystal, and any on an element, but not those behind its hull of competing phases."]}}